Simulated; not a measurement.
{"formula": "BaP4Te2", "space_group": "Pnma", "property": "electronic permittivity and Born charges", "method": {"name": "HSE06 perturbation theory, with the ions held, on the structure from r²SCAN+rVV10", "program": "dft", "known_error": "In our tests of HSE06 on 19 crystals without moments, the electronic permittivity was typically 2% from the measured one, and at worst 35% too low."}, "notes": ["Those differ slightly, which adds to the error of any difference between the runs, and can by itself fail a check.", "The indices and the reflectance, at normal incidence, hold well below the gap and above the vibrations, and the polarisability is by Clausius and Mossotti's relation. A single permittivity is a mean over directions, and the single index and the reflectance follow from the mean electronic permittivity. The principal indices are listed lowest first, and the birefringence is their spread.", "Tensors have x along a and y in the plane of a and b, and a Born tensor is that of the atom at its site's listed position, with a row for each direction of the field. An element's sites are numbered in the structure's order.", "The structure's stability wasn't tested in HSE06.", "The values leave out spin–orbit coupling.", "The remaining notes are on the crystal's structure and ground state.", "The gap in r²SCAN+rVV10 is typically 20 to 30% too narrow, by our tests."], "caution": "Some of these results are doubtful; see the notes after them.", "values": {"electronic_permittivity": 9.19, "refractive_index": 3.03, "principal_refractive_indices": [2.801, 2.975, 3.299], "birefringence": 0.498, "reflectance_below_the_gap": 0.254, "electronic_polarisability_Å3_per_formula_unit": 33.4, "electronic_permittivity_tensor": [[10.9, 0, 0], [0, 8.85, 0], [0, 0, 7.85]], "born_charges_e": [{"site": "Ba", "mean": 2.97, "tensor": [[3.19, 0, -0.16], [0, 2.78, 0], [-0.05, 0, 2.95]]}, {"site": "P1", "mean": -0.56, "tensor": [[-2.0, 0, -0.06], [0, 0.44, 0], [0.52, 0, -0.12]]}, {"site": "P2", "mean": 0.27, "tensor": [[-0.45, 0, -0.23], [0, 0.3, 0], [0.28, 0, 0.96]]}, {"site": "P3", "mean": -0.21, "tensor": [[0.14, 0.15, 0.44], [0.23, -0.17, -0.03], [0.2, 0.08, -0.61]]}, {"site": "Te1", "mean": -0.55, "tensor": [[1.45, 0, -0.98], [0, -1.78, 0], [-1.07, 0, -1.33]]}, {"site": "Te2", "mean": -1.7, "tensor": [[-2.47, 0, 1.14], [0, -1.4, 0], [0.5, 0, -1.24]]}]}, "structure": {"cell": {"a": 16.564, "b": 6.498, "c": 7.095}, "sites": [["Ba", "4c", 0.1621, 0.25, 0.1003], ["P", "4c", 0.0967, 0.25, 0.6659], ["P", "4c", 0.3785, 0.25, 0.1206], ["P", "8d", 0.0651, 0.0063, 0.4619], ["Te", "4c", 0.2473, 0.25, 0.5952], ["Te", "4c", 0.4373, 0.25, 0.4404]], "relaxed_in": "r²SCAN+rVV10", "starting_structure": "a measured one from the Crystallography Open Database"}, "ground_state": {"method": "r²SCAN+rVV10", "program": "dft", "energy_above_hull_meV_per_atom": 0, "magnetic_order": "none"}, "notes_on_the_results": {"notes": ["The field's first k-mesh was too coarse, so HSE06's response is from a finer one.", "Where the gap without exact exchange is narrow or closed, as it is here, HSE06's electronic permittivity can be far off."]}, "run_times": {"this_property": ["HSE06 single point (28 atoms, 12 k-points): 58 s on 16 vCPUs (AMD EPYC).", "HSE06 DFPT permittivity and Born charges with their ground state (28 atoms, 12 k-points): 40 min on 32 vCPUs (AMD EPYC).", "r²SCAN DFPT permittivity and Born charges with their ground state (28 atoms, 12 k-points): 2.7 min on 16 vCPUs (AMD EPYC).", "r²SCAN DFPT permittivity and Born charges with their ground state (28 atoms, 32 k-points, further k-points of its own for the field's response): 3.5 min on 16 vCPUs (AMD EPYC).", "HSE06 DFPT permittivity and Born charges with their ground state (28 atoms, 64 k-points, further k-points of its own for the field's response): 14 min on 32 vCPUs (AMD EPYC).", "Together these used 30 vCPU-hours."]}}